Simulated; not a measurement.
{"formula": "V2S3", "space_group": "P-1", "property": "magnetic ground state among collinear orders", "method": {"name": "r²SCAN", "program": "dft", "known_error": "On metals of V to Ni other than oxides and halides in our tests, it told rightly whether a magnet has a net moment or is an antiferromagnet in 82 of 96, made strong magnets' net moments 14% too large on average, and gave moments to 13 of 22 that have no magnetic order. Its competing phases and elements may have used one too. Put on one zero, their energies agreed within 0.13 meV per atom in nine of ten, but about one magnetic run in fifty ended in another state."}, "notes": ["The moments are spins alone, and a site's is that within a sphere whose radius is about 0.4 of its atom's shortest bond.", "A label such as V3 counts that element's sites, in the structure's order.", "Without a U, r²SCAN can turn an insulating sulfide or selenide with moments into a metal, as r²SCAN did GaV₄S₈ in our tests, though most such metals had no gap in HSE06 either.", "r²SCAN can give a metal moments that are too large, or that the real one lacks, and can choose the wrong order.", "r²SCAN's large moments on V made several metals' volumes over 5% too large in our tests."], "caution": "Some of these results are doubtful; see the notes after them.", "values": {"magnetic_order": "antiferromagnetic", "kind_of_order_is_decided_in_this_method": true, "net_moment_μB_per_formula_unit": 0.0, "site_moments_μB": {"V3": [1.45, -1.45], "V1": [1.74, -1.74], "V2": [1.7, -1.7], "S3": [0.09, -0.09], "S1": [0.05, -0.05]}, "list_of_orders": [{"order": "the ground state's order (spins opposed in none of the V1–V3 pairs at 2.96 Å, none of the V2–V3 pairs at 3.25 Å, all of the V3–V3 pairs at 3.29 Å, none of the V1–V3 pairs at 4.37 Å, all at 4.40 Å, half of the V1–V2 pairs at 4.44 Å and none at 4.47 Å)", "energy_meV_per_magnetic_atom": -47}, {"order": "spins opposed in none of the V1–V3 pairs at 2.96 Å, all of the V2–V3 pairs at 3.25 Å, all of the V3–V3 pairs at 3.29 Å, all of the V1–V3 pairs at 4.37 Å, half at 4.40 Å, half of the V1–V2 pairs at 4.44 Å and none at 4.47 Å", "energy_meV_per_magnetic_atom": -10.2}, {"order": "parallel spins", "energy_meV_per_magnetic_atom": 0}, {"order": "spins opposed in all of the V1–V3 pairs at 2.96 Å, none of the V2–V3 pairs at 3.25 Å, all of the V3–V3 pairs at 3.29 Å, all of the V1–V3 pairs at 4.37 Å, none at 4.40 Å, half of the V1–V2 pairs at 4.44 Å and all at 4.47 Å", "energy_meV_per_magnetic_atom": 3.6}]}, "structure": {"cell": {"a": 5.798, "b": 5.912, "c": 6.598, "alpha": 64.79, "beta": 64.59, "gamma": 61.47}, "sites": [["V", "1a", 0, 0, 0], ["V", "1h", 0.5, 0.5, 0.5], ["V", "2i", 0.1763, 0.1893, 0.4833], ["S", "2i", 0.0875, 0.4107, 0.7523], ["S", "2i", 0.2372, 0.9107, 0.2653], ["S", "2i", 0.4064, 0.7589, 0.7469]], "relaxed_in": "r²SCAN", "starting_structure": "a calculated one from the Alexandria database"}, "ground_state": {"method": "r²SCAN", "program": "dft", "energy_above_hull_meV_per_atom": 19}, "notes_on_the_results": {"notes": ["By their coarse meshes of k-points, the list's energies can be several meV off.", "The crystal's relaxation began in space group P1 with 10 atoms in the primitive cell, and ended within 0.03 Å of the higher symmetry of space group P-1.", "Spins are parallel out to 3.25 Å, and opposed in all of the V3–V3 pairs at 3.29 Å and in none at 3.38 Å. The spins form (101) layers 1.5 Å apart, three up and three down.", "This is the lowest state found from 26 collinear starts. The list's distances and energies, per V, are from rougher runs with fewer k-points, on one structure close to the final one. With the two compared states relaxed and with the full k-points, this state lies 9.8 meV per V below parallel spins. The list leaves out further states, from 0.0 up."]}}